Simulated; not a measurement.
{"formula": "Cu2ZnSiS4", "space_group": "Pc", "property": "band gap's change with temperature", "method": {"name": "the non-adiabatic theory of Allen, Heine and Cardona, with r²SCAN's electrons and harmonic phonons from displaced atoms in a supercell, and a learned potential's thermal expansion", "program": "VASP 6.6.1, with our DFT code for the Born charges, the electronic permittivity and the expansion's effect on the gap; UPET 0.3.1 for the learned potentials; phonopy 4.13.0 to test the phonons; and our own scripts for the force constants, the longest polar waves, Fröhlich's estimate and the expansion", "known_error": "In our tests on tetrahedral group IV, III–V and II–VI semiconductors, 12 slopes near 300 K were typically 12% off measurement, mostly too gentle, and 15 zero-point shifts 40% off (most against the values in Miglio et al., arXiv:2011.12765), mostly too large in size, but other crystals may err far more: in LiH the method missed nearly all of the gap's measured fall from 0 to 300 K."}, "notes": ["Each shift, and each change of the cell, is from the static crystal, whose atoms are at rest. A band edge's shift is positive upward in energy. The edges' wave vectors are the ground state's, and a real or warm crystal may order its valleys otherwise. Excitons, spin–orbit coupling and the phonons' anharmonicity are left out.", "The thermal expansion is by the quasi-harmonic approximation to first order, in the learned potential PET-OMAD, on a structure that the potential relaxed and DFT didn't. Its strains are put on the cell that is given, and DFT gives their effect on the gap.", "Such potentials' expansions are typically 10 to 20% off measurement, and sometimes far more, and they often err on which axis expands more.", "The phonons were calculated in one supercell, of 64 atoms and with one wave vector for its electrons, and interpolated to a mesh of 12×12×10, with a correction for longer polar waves.", "The interpolation has the atoms' dipoles but not their quadrupoles, which overstates the piezoelectric coupling to sound, and can steepen the gap's fall by a few hundredths of a meV/K.", "The real gap of some compounds of Cu widens with warming. If this is such a crystal, even the slope's sign may be wrong. After our tests, and with our DFT code, this method gave PbTe +0.03 meV/K in all and −0.08 at a fixed lattice, against a measured +0.3 to +0.5 (quoted in arXiv:1809.02643).", "Fröhlich's binding, αħω, is what the field of the polar phonons alone would give a carrier at its band edge, and is only for comparison. Its mass is the square of the mean of √m over directions and over the edge's bands, a polar phonon's energy from the edge.", "The gap at 300 K is the ground state's gap plus the shift, so it has that gap's error.", "The remaining notes are on the crystal's structure and ground state.", "r²SCAN puts Cu's and Ag's filled d levels too high, so such a compound's gap is typically 0.6 to 1.1 eV too narrow, and can close."], "values": {"slope_at_300_K_meV_per_K": -0.48, "zero_point_shift_meV": -139, "shift_at_300_K_meV": -223, "change_from_0_to_300_K_meV": -84, "band_gap_at_300_K_in_r²SCAN_eV": 1.91, "by_vibrations_at_a_fixed_lattice": {"slope_at_300_K_meV_per_K": -0.32, "zero_point_shift_meV": -101, "shift_at_300_K_meV": -156}, "by_thermal_expansion": {"slope_at_300_K_meV_per_K": -0.16, "zero_point_shift_meV": -39, "shift_at_300_K_meV": -66}, "valence_edge_at_a_fixed_lattice": {"at": "Γ", "slope_at_300_K_meV_per_K": 0.04, "zero_point_shift_meV": 34, "shift_at_300_K_meV": 36}, "conduction_edge_at_a_fixed_lattice": {"at": "Γ", "slope_at_300_K_meV_per_K": -0.29, "zero_point_shift_meV": -67, "shift_at_300_K_meV": -121}, "frohlich_coupling": {"hole": 0.78, "electron": 0.31}, "frohlich_binding_meV": {"hole": 33, "electron": 13}, "frohlich_mass_m_e": {"hole": 1.5, "electron": 0.24}, "mean_electronic_permittivity": 6.7, "mean_static_permittivity": 8.8, "mean_polar_phonon_meV": 42, "mean_phonon_meV": 29, "rms_displacement_along_one_axis_pm": {"Si": {"0 K": 4.7, "300 K": 7.9}, "S": {"0 K": 4.9, "300 K": 8.6}, "Cu": {"0 K": 5.2, "300 K": 11.7}, "Zn": {"0 K": 4.7, "300 K": 10.2}}, "volume_change_in_a_learned_potential_percent": {"0 K": 0.67, "300 K": 1.15}, "axes_change_at_300_K_in_a_learned_potential_percent": {"a": 0.36, "b": 0.34, "c": 0.31}}, "measured": ["Measured on Cu2ZnSiS4 (α): band gap 3.0 eV (approximate value).", "Measured on Cu2ZnSiS4 (orthorhombic, wurtzite-derived, Pmn21): band gap 3.04 eV.", "Measured on Cu2ZnSiS4 (α, orthorhombic): band gap 3.04 eV."], "structure": {"cell": {"a": 6.112, "b": 6.368, "c": 9.575, "beta": 129.64}, "sites": [["Cu", "2a", 0, 0.1542, 0], ["Cu", "2a", 0.2458, 0.329, 0.7508], ["Zn", "2a", 0.747, 0.3254, 0.2467], ["Si", "2a", 0.5033, 0.1732, 0.499], ["S", "2a", 0.1566, 0.175, 0.5034], ["S", "2a", 0.3762, 0.3297, 0.2586], ["S", "2a", 0.6209, 0.1424, 0.9947], ["S", "2a", 0.8625, 0.3263, 0.7397]], "relaxed_in": "r²SCAN", "starting_structure": "a calculated one from the Materials Project"}, "ground_state": {"method": "r²SCAN", "program": "our DFT code", "energy_above_hull_meV_per_atom": 0, "band_gap_eV": 2.13, "magnetic_order": "none"}, "notes_on_the_results": {"notes": ["A second learned potential, PET-MAD, gives its own expansion, likewise of a structure that it relaxed, which moves the gap by −37 meV at 0 K and −67 meV at 300 K, with a slope of −0.167 meV/K.", "Halving that mesh moves the shifts at 0 and 300 K by 8 and 3 meV, and the slope by 0.03 meV/K.", "In VASP's runs for the vibrations, the gap between the wave vectors of the ground state's edges is 2.15 eV before any shift."]}, "run_times": {"this_property": ["Our DFT code, r²SCAN single point (16 atoms, 54 k-points): 19 s on 4 vCPUs (AMD EPYC).", "Our DFT code, r²SCAN single point, 7 runs (16 atoms, 150 k-points): 12 to 25 s each on 16 vCPUs (AMD EPYC), summing to 2.1 min.", "Our DFT code, r²SCAN DFPT permittivity and Born charges with their ground state (16 atoms, 54 k-points, further k-points of its own for the field's response): 32 s on 16 vCPUs (AMD EPYC).", "The learned potential PET-OMAD, relaxation, and quasi-harmonic phonons in supercells (16-atom unit cell): 89 s on 16 vCPUs (AMD EPYC).", "Our DFT code, r²SCAN single point with band energies, 7 runs (16 atoms, 36 k-points, bands at 58 k-points): 10 to 16 s each on 16 vCPUs (AMD EPYC), summing to 85 s.", "Our DFT code, r²SCAN single point with band energies, 5 runs (16 atoms, 36 k-points): from 17 s to 19 s (both of those: bands at 14 k-points) on 4 vCPUs (AMD EPYC), summing to 89 s.", "The learned potential PET-MAD, relaxation, and quasi-harmonic phonons in supercells (16-atom unit cell): 1.9 min on 16 vCPUs (AMD EPYC)."]}}